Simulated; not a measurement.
{"formula": "C15H19NO4S", "space_group": "P2_1", "property": "refractive index and optical absorption", "method": {"name": "r²SCAN+rVV10 by independent particles, moved to HSE06's gap, without excitons, local fields, phonons or spin–orbit coupling", "program": "dft", "known_error": "In our tests on three crystals of molecules or rare-gas atoms the refractive index was 6 to 9% too high, partly because their relaxed cells are denser than the measured ones."}, "notes": ["Local fields, which are strong in a molecule or a molecular ion, would lower the index most along its bonds, and can halve the birefringence, though they hardly changed a carbonate's.", "The onsets rest on HSE06's gap, which is too narrow in such crystals, and leave out excitons, which lower a real edge and so take back much of that error, or reverse it. In our two tests, that gap lay 0.3 and 0.4 eV above the measured edge of absorption.", "Coordinates of k are in the reciprocal axes of the conventional cell.", "The remaining notes are on the crystal's structure and ground state.", "In a crystal of molecules, the gap in r²SCAN+rVV10 was typically 35 to 45% narrower than by G₀W₀ in our tests."], "structure": {"cell": {"a": 10.097, "b": 6.126, "c": 11.821, "beta": 101.23}, "sites": [["C", "2a", 0.0065, 0.017, 0.2281], ["C", "2a", 0.018, 0.3498, 0.8533], ["C", "2a", 0.0593, 0.7168, 0.7946], ["C", "2a", 0.1001, 0.9829, 0.342], ["C", "2a", 0.1066, 0.3832, 0.9575], ["C", "2a", 0.1483, 0.7498, 0.8989], ["C", "2a", 0.1719, 0.5834, 0.9803], ["C", "2a", 0.1933, 0.7395, 0.5142], ["C", "2a", 0.2865, 0.7301, 0.4267], ["C", "2a", 0.2937, 0.5, 0.3785], ["C", "2a", 0.3082, 0.9573, 0.2618], ["C", "2a", 0.3503, 0.2754, 0.7286], ["C", "2a", 0.4379, 0.6581, 0.7618], ["C", "2a", 0.4928, 0.8663, 0.0867], ["C", "2a", 0.4679, 0.4173, 0.7858], ["H", "2a", 0.034, 0.6952, 0.1648], ["H", "2a", 0.0389, 0.8478, 0.7316], ["H", "2a", 0.114, 0.1369, 0.39], ["H", "2a", 0.124, 0.254, 0.0213], ["H", "2a", 0.1944, 0.5887, 0.563], ["H", "2a", 0.1973, 0.907, 0.917], ["H", "2a", 0.2206, 0.8762, 0.5735], ["H", "2a", 0.239, 0.6103, 0.0626], ["H", "2a", 0.2417, 0.3256, 0.2422], ["H", "2a", 0.2609, 0.316, 0.7635], ["H", "2a", 0.3295, 0.3004, 0.6354], ["H", "2a", 0.3896, 0.7735, 0.4682], ["H", "2a", 0.3378, 0.6938, 0.7788], ["H", "2a", 0.3742, 0.1032, 0.7459], ["H", "2a", 0.408, 0.9664, 0.045], ["H", "2a", 0.4391, 0.6952, 0.6716], ["H", "2a", 0.4206, 0.3979, 0.9538], ["H", "2a", 0.4663, 0.6943, 0.0743], ["H", "2a", 0.4887, 0.2626, 0.184], ["O", "2a", 0.2285, 0.478, 0.2711], ["O", "2a", 0.2736, 0.104, 0.1904], ["O", "2a", 0.3541, 0.3545, 0.437], ["O", "2a", 0.4223, 0.8443, 0.2725], ["N", "2a", 0.2334, 0.8896, 0.338], ["S", "2a", 0.0271, 0.7828, 0.4276]], "relaxed_in": "r²SCAN+rVV10", "starting_structure": "a measured one from the Crystallography Open Database"}, "values": {"refractive_index_at_long_wavelengths": 1.69, "electronic_permittivity": 2.85, "refractive_index_at_589_nm": 1.72, "refractive_index_at_589_nm_by_polarisation": {"at 25° from a": 1.64, "along b": 1.73, "at 36° from c": 1.77}, "birefringence_at_long_wavelengths": 0.117, "birefringence_at_589_nm": 0.131, "abbe_number": 36, "onset_of_direct_absorption_at_1_per_μm_eV": 5.1, "onset_above_band_gap_eV": 0.06, "onset_of_direct_absorption_at_10_per_μm_eV": 5.41, "direct_absorption_at_589_nm_per_μm": 0, "efficiency_of_an_ideal_solar_cell_0.5_μm_thick_by_direct_absorption_percent": 0.0}, "ground_state": {"method": "r²SCAN+rVV10", "program": "dft", "energy_above_hull_meV_per_atom": 153, "magnetic_order": "none"}, "notes_on_the_results": {"notes": ["Every transition is moved up by 0.95 eV, which makes the least direct gap 5.09 eV, as in HSE06. The band gap in HSE06 is 5.04 eV, and without phonons nothing is absorbed between the two.", "The transition across r²SCAN+rVV10's least direct gap, at a point near k = (0.48, 0.17, −0.02), is weak: its Kane energy 2|p|²/m is 0.07 eV, as a mean over polarisations. The first transition at that point whose mean Kane energy is 1 eV or more lies 0.80 eV higher.", "Some polarisation reaches 1 per μm at 5.09 eV, and at 5.40 eV all of them do, a spread of 0.30 eV. The first polarisation lies perpendicular to the ab plane and the last along a, 87° apart. In between, the strongest absorption falls back to 1.4 per μm, at 5.20 eV.", "Up to 12 eV, the mean ε₂, smoothed by 0.1 eV, has peaks of 3.2 at 6.0 eV, 1.6 at 8.0 eV and 1.8 at 8.4 eV.", "The remaining notes are on the crystal's structure and ground state.", "Its volume ends 9% smaller than in the measured structure from which it began. The calculation leaves out thermal and zero-point expansion."]}, "run_times": {"this_property": ["HSE06 single point with band energies (80 atoms, 12 k-points, bands at 8 k-points): 1.8 min on 32 vCPUs (Intel Xeon).", "r²SCAN+rVV10 single point with independent-particle optics (80 atoms, 24 k-points, 12-point k-mesh for the optics, 296 bands, k·p interpolation between the k-points): 73 s on 16 vCPUs (Intel Xeon).", "r²SCAN+rVV10 single point with independent-particle optics (80 atoms, 24 k-points, 1 k-point for the optics, 117 empty bands): 56 s on 16 vCPUs (AMD EPYC).", "Together these used 90 vCPU-minutes."]}}